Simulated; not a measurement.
{"formula": "ScPtSb", "space_group": "F-43m", "property": "relaxed structure and formation energy", "method": {"name": "r²SCAN", "program": "our DFT code", "known_error": "On compounds other than oxides and halides in our tests, it missed measured formation enthalpies by 0.06 eV per atom and volumes by 1.6% on average."}, "notes": ["A learned potential took the relaxation's first steps, and DFT finished it. No distortion of lower symmetry was looked for, except any that an order of spins or orbitals brings, so the crystal may be unstable against one.", "The values with spin–orbit coupling rest on a further run, with no atom moved. All the others leave it out. In our tests on six compounds, our DFT code and VASP differed by 0.01 eV per atom on average in the coupling's effect on the formation energy.", "The hull is built from a list of measured and predicted phases of these elements, in the same method. Most of those were relaxed by a learned potential and then loosely by DFT, which in a few left the potential's cell as it was.", "In our tests the cohesive energies of 22 transition metals missed by 0.4 eV per atom on average, and a compound carries its elements' errors in proportion.", "Our list of phases has no other structure of this formula, so none was compared.", "With spin–orbit coupling a gap in r²SCAN is usually too narrow, so it needn't be nearer the real one than the gap without."], "caution": "Some of these results are doubtful; see the notes after them.", "structure": {"cell": {"a": 6.352}, "sites": [["Sc", "4a", 0, 0, 0], ["Pt", "4c", 0.25, 0.25, 0.25], ["Sb", "4b", 0.5, 0.5, 0.5]], "relaxed_in": "r²SCAN", "before_relaxation": {"source": "a calculated one from the Materials Project", "space_group": "F-43m", "cell": {"a": 6.358}, "sites": [["Sc", "4a", 0, 0, 0], ["Pt", "4c", 0.25, 0.25, 0.25], ["Sb", "4b", 0.5, 0.5, 0.5]]}}, "values": {"formation_energy_eV_per_atom": -1.306, "energy_above_hull_meV_per_atom": 0, "cohesive_energy_eV_per_atom": 5.39, "band_gap_eV": 0.75, "gap_is_direct": false, "least_direct_gap_eV": 1.07, "density_g_per_cm3": 9.38, "volume_Å3_per_atom": 21.36, "magnetic_order": "none", "formation_energy_with_spin_orbit_eV_per_atom": -1.291, "band_gap_with_spin_orbit_eV": 0.59, "least_direct_gap_with_spin_orbit_eV": 0.89, "dimensions_of_bonding": 3, "is_polar": false, "nearest_neighbours_Å": {"Pt–Sb": 2.75, "Sc–Pt": 2.75}, "neighbours": {"Sc": "4 Pt at 2.75 Å and 6 Sb at 3.18 Å", "Pt": "4 Sc at 2.75 Å and 4 Sb at 2.75 Å", "Sb": "4 Pt at 2.75 Å and 6 Sc at 3.18 Å"}, "lowest_mixture_of_other_formulas": [{"formula": "ScPt2", "space_group": "I4_1/amd", "share_of_atoms": 0.4, "formation_energy_eV_per_atom": -1.218, "structure_is_from": "Alexandria"}, {"formula": "ScSb", "space_group": "Fm-3m", "share_of_atoms": 0.4, "formation_energy_eV_per_atom": -1.121, "structure_is_from": "the Materials Project"}, {"formula": "PtSb2", "space_group": "Pa-3", "share_of_atoms": 0.2, "formation_energy_eV_per_atom": -0.53, "structure_is_from": "the Materials Project"}], "energy_above_that_mixture_meV_per_atom": -265}, "notes_on_the_results": {"notes": ["The formation energy is relative to hcp Sc (ferromagnetic in r²SCAN, unlike the real metal; the moments lower it by about 40 meV per atom), fcc Pt and rhombohedral Sb.", "The relaxed crystal is itself among the listed phases, one from the Materials Project, and the Materials Project or the COD lists a sample in its space group.", "No moments survive from a start with parallel spins.", "The band gap is indirect, from Γ to X. The least direct gap lies at Γ.", "Without spin–orbit coupling, a narrow gap in r²SCAN of a compound of Sb, Te, Hg or Tl can be too wide as well as too narrow."]}, "run_times": {"relaxation_and_ground_state": ["Our DFT code, r²SCAN single point, 4 runs (3 atoms): from 2 s (6×6×6 k-mesh) to 5 s (864 k-points) on 4 vCPUs, summing to 15 s.", "Our DFT code, r²SCAN relaxation (3 atoms, 7×7×7 k-mesh, 4 steps): 10 s on 4 vCPUs (Intel Xeon).", "Our DFT code, r²SCAN single point with band energies, 2 runs (3 atoms, 7×7×7 k-mesh): 5 s (bands at 73 k-points) and 5 s (bands at 5 k-points) on 4 vCPUs (Intel Xeon).", "Our DFT code, r²SCAN+SOC single point with band energies, 2 runs (3 atoms, 6×6×6 k-mesh): 8 s (bands at 9 k-points) and 19 s (with a search for the band edges) on 4 vCPUs.", "Together these used 4.1 vCPU-minutes."]}}